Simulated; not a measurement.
{"formula": "Ca8Mg2Pd", "space_group": "C2/m", "property": "plasma frequency and Fermi velocity", "method": {"name": "r²SCAN", "program": "The DFT code and BoltzTraP2 26.3.1", "known_error": "In our tests on 28 metals, its plasma frequencies missed the measured ones by 13% in the median and were mostly too high, most of all in the magnets Fe and FeSn, at 1.7 and 2.6 times the measured."}, "notes": ["BoltzTraP2 interpolated the bands from 9434 irreducible k-points. The sums over the Fermi surface are at 300 K, without spin–orbit coupling. The plasma frequency is Drude's, unscreened. All electrons are taken to have one mean free path λ, which isn't calculated. Correlations that make electrons heavier are left out."], "structure": {"cell": {"a": 19.283, "b": 5.769, "c": 7.258, "beta": 110.02}, "sites": [["Ca", "4i", 0.0925, 0, 0.4121], ["Ca", "4i", 0.1412, 0, 0.9494], ["Ca", "4i", 0.2937, 0, 0.7189], ["Ca", "4i", 0.4845, 0, 0.2175], ["Mg", "4i", 0.319, 0, 0.2814], ["Pd", "2a", 0, 0, 0]], "relaxed_in": "r²SCAN", "starting_structure": "a calculated one from the Alexandria database"}, "values": {"plasma_frequency_eV": 3.1, "rms_fermi_velocity_1e5_m_per_s": 3.57, "resistivity_times_mean_free_path_1e-16_ohm_m2": 20.0, "lowest_plasma_frequency_eV": 3.03, "highest_plasma_frequency_eV": 3.15, "resistivity_times_mean_free_path_along_best_axis_1e-16_ohm_m2": 18.8, "resistivity_times_mean_free_path_along_worst_axis_1e-16_ohm_m2": 21.5}, "ground_state": {"method": "r²SCAN", "program": "dft", "energy_above_hull_meV_per_atom": 56, "magnetic_order": "none"}, "notes_on_the_results": {"notes": ["The plasma frequency is 3.15 eV along b, 3.13 at 15° from a and 3.03 at 15° from the normal to the ab plane, with a root mean square of 3.10. On their own k-mesh, these sums have 1.00 states per eV and atom at the Fermi level.", "The resistivity times λ is 18.8 × 10⁻¹⁶ Ω m² along b, 20.0 at 11° from a and 21.5 at 11° from the normal to the ab plane, with a harmonic mean of 20.0."]}, "run_times": {"this_property": ["r²SCAN single point with band energies, 17 runs (11 atoms, 144 k-points): from 11 s (bands at 58 k-points) to 62 s (bands at 1,572 k-points) on 16 vCPUs (AMD EPYC), summing to 10 min.", "BoltzTraP2, band interpolation and Boltzmann transport, 4 runs (11 atoms): from 2 s (9 bands, 58 irreducible k-points) to 7 s (10 bands, 1,214 irreducible k-points) on 4 vCPUs (Intel Xeon), summing to 15 s.", "BoltzTraP2, band interpolation and Boltzmann transport, 2 runs (11 atoms, 10 bands): 22 s (3,302 irreducible k-points) and 4.5 min (9,434 irreducible k-points) on 32 vCPUs (AMD EPYC).", "Together these used 5.4 vCPU-hours."]}}